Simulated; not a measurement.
{"formula": "Zn2Te3O8", "space_group": "C2/c", "property": "surface energy and band edges", "of": {"face": "(2 0 1)", "termination": "Te, with O at 0.21 Å, O at 0.80 Å, 2 O at 1.27 Å and Zn at 1.94 Å beneath it as cut"}, "method": {"name": "r²SCAN on a slab, with HSE06 for the band edges that are marked so", "program": "dft", "known_error": "In our tests on ten faces, ionisation energies were on average 0.4 eV off in HSE06 and 0.8 in r²SCAN, and up to 1.1 and 1.7 too low (MgO), and seven faces' affinities 0.3 and 0.4 eV off on average, and up to 0.9 and 1.2; the surface energy is untested."}, "notes": ["The band edges are the crystal's own, and leave out the face's states in the gap.", "The cut isn't flat, but goes round some atoms.", "The cut breaks 5.4 Te–O (2.09 to 2.30 Å) and 2.7 Zn–O (2.00 Å) bonds per nm², besides 2.7 Zn–O (2.59 Å) contacts, for the two new faces together.", "The slab is bare and stoichiometric. A learned potential (PET-OMat) chose its cut and starting positions, from which r²SCAN relaxed it, with its middle held. A reconstruction may have been missed.", "The values leave out spin–orbit coupling.", "The remaining notes are on the crystal's structure and ground state.", "The gap in r²SCAN is typically 20 to 30% too narrow, by our tests."], "caution": "Some of these results are doubtful; see the notes after them.", "values": {"surface_energy_J_per_m2": 0.4, "ionisation_energy_eV": 6.36, "electron_affinity_eV": 2.47, "ionisation_energy_hse06_eV": 6.91, "electron_affinity_hse06_eV": 2.16, "gap_at_face_eV": 3.76, "empty_surface_states_below_conduction_bottom_eV": 0.13, "tensile_surface_stress_averaged_over_directions_N_per_m": 0.1, "outer_atoms_move_out_from_slab_middle_A": {"Te": -0.04}}, "structure": {"cell": {"a": 12.696, "b": 5.192, "c": 11.833, "beta": 99.71}, "sites": [["Zn", "8f", 0.2275, 0.2197, 0.3427], ["Te", "4e", 0, 0.8664, 0.25], ["Te", "8f", 0.1368, 0.2035, 0.0534], ["O", "8f", 0.0815, 0.0908, 0.3545], ["O", "8f", 0.1133, 0.1037, 0.6411], ["O", "8f", 0.1971, 0.388, 0.1863], ["O", "8f", 0.2355, 0.5179, 0.4624]], "relaxed_in": "r²SCAN", "starting_structure": "a measured one from the Crystallography Open Database", "slab": {"atoms": 104, "thickness_A": 20.7, "surface_cell": {"a": 5.19, "b": 14.57, "gamma": 100.3}}}, "ground_state": {"method": "r²SCAN", "program": "dft", "energy_above_hull_meV_per_atom": 0, "magnetic_order": "none"}, "notes_on_the_results": {"notes": ["Relaxing forms new Zn–O bonds of 2.03 Å in place of severed ones.", "It moves O atoms by up to 2.2 Å, so the values are of a face that has rearranged, and may no longer end as it was cut."]}, "run_times": {"this_property": ["The learned potential PET-OMat, first guess at the structure, which DFT may not use (26 atoms): 10 s on 4 vCPUs (Intel Xeon).", "The learned potential PET-OMat, screening and relaxations of candidate slabs, 4 runs: from 48 s (at most 128 atoms, 1 face) to 7.9 min (at most 128 atoms, 12 faces) on 16 vCPUs, summing to 15 min.", "r²SCAN relaxation in a fixed cell (78 atoms, 6 k-points, cell with vacuum, 7 steps): 40 s on 16 vCPUs (AMD EPYC).", "r²SCAN single point (78 atoms, 6 k-points, cell with vacuum): 20 s on 16 vCPUs (AMD EPYC).", "r²SCAN single point, 3 runs (26 atoms): from 14 s to 19 s (both of those: 36 k-points) on 4 vCPUs, summing to 49 s.", "r²SCAN relaxation in a fixed cell, 5 runs (cell with vacuum): from 19 s (26 atoms, 12 k-points, 6 steps) to 2.4 min (130 atoms, 6 k-points, 8 steps) on 16 vCPUs (AMD EPYC), summing to 6.4 min.", "r²SCAN single point, 6 runs (cell with vacuum): from 15 s (78 atoms, 2 k-points) to 68 s (130 atoms, 6 k-points) on 16 vCPUs (AMD EPYC), summing to 3.0 min.", "r²SCAN single point, 2 runs (26 atoms, cell with vacuum): 11 s (6 k-points) and 20 s (12 k-points) on 4 vCPUs (AMD EPYC).", "r²SCAN single point with band energies, 3 runs (cell with vacuum): from 49 s (52 atoms, 12 k-points, bands at 29 k-points) to 2.3 min (130 atoms, 6 k-points, bands at 17 k-points) on 16 vCPUs (AMD EPYC), summing to 5.0 min.", "r²SCAN single point with band energies, 2 runs (26 atoms, bands at 1 k-point): 12 s (16 k-points) and 15 s (24 k-points) on 4 vCPUs (AMD EPYC).", "HSE06 single point with band energies (26 atoms, 16 k-points, bands at 4 k-points): 26 s on 16 vCPUs (AMD EPYC).", "HSE06 single point, 3 runs (cell with vacuum): from 24 s (26 atoms, 6 k-points) to 2.4 min (78 atoms, 3 k-points) on 16 vCPUs (AMD EPYC), summing to 4.0 min.", "Together these used 9.3 vCPU-hours.", "These runs were for 3 cuts of its faces together."]}}